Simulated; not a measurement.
{"material": "HfO2 with Gd on 12.5% of the cation sites and compensating vacancies on 3.12% of the O sites, as a (001) film at -2% biaxial strain", "wanted": "its permittivity, stiffness and piezoelectric constants", "series": ["HfO2 with 2n Gd on cation sites and n anion vacancies, in a cell of 32 formula units, as a (001) film at -2% strain: the number n changes", "Fluorite oxides with 4 Gd on cation sites and 2 anion vacancies, in a cell of 32 formula units, as a (001) film at -2% strain: the host changes", "HfO2 with 4 X on cation sites and 2 anion vacancies, in a cell of 32 formula units, as a (001) film at -2% strain: the element X changes", "HfO2 with 4 Gd on cation sites and 2 anion vacancies, in a cell of 32 formula units, as a (001) film: the strain changes"], "method": "Plane-wave PAW DFT in our DFT code, at 0 K, in a neutral periodic cell of 32 formula units, Hf28Gd4O62, with a smooth cutoff centred at 570 eV (510 in HSE06). Structures were searched with the learned potential PET-MAD, and relaxed on the forces of r²SCAN+rVV10. The cations are in one fixed quasi-random arrangement. Vacancies and guest anions are on the lowest sites that a search of each stress-free phase found. The search for the tetragonal phase leans against forms in which Hf and Zr lose their eighth bond, so such a form can lie lower. The film is a bulk cell with no surfaces, whose plane is held at this strain from the same composition's stress-free polar phase (positive is tensile). It can stretch and shear out of that plane. The other phases are clamped to that plane, each in the lowest of the orientations that fit it best. One that wasn't found may last in an orientation that fits less well. The 4f shell of Gd is held in the core. Values in r²SCAN, PBEsol and LDA are each relaxed again in that functional, on its own lattice. Gaps are between the last filled and the first empty level on four k-points that include Γ, after a search for lower electronic states, and HSE06's are on the r²SCAN+rVV10 structures. Optical permittivities and Born charges are by perturbation theory, on k-points that our DFT code refines. The ions' harmonic response, the stiffness and the Berry phases are by finite differences on the k-point (¼, ¼, ¼).", "definitions": "Permittivities are relative and at fixed strain, stiffnesses are at fixed field, and piezoelectric constants are the proper ones. All are those of one domain, with no part from moving walls, hopping defects or a change of phase. Axes 1, 2 and 3 are x, y and z, which lie along or near each cell's a, b and c. In the polar phase a is the long axis, and c points along the polarisation as counted from the fluorite structure. The tetragonal phase has a cell like the fluorite's, and its fourfold axis is that of its largest shift, which is usually a. d33f is along the normal of the film, with the plane across it clamped. A mean is a third of the trace. Stiffnesses are the slopes of the stress in the strained state, and C13 is that of σ3. The effective polar frequency is that at which one vibration with all the Born charges' strength would give the ions' part of the permittivity. The shifts are means along axis 3, for a field or a strain along it, and linearity is tested only there. Coordinations are Hoppe's effective ones.", "known_errors": ["Mean errors of r²SCAN+rVV10 against measurements at room temperature, with marks that were set beforehand: monoclinic and polar fluorites' static permittivity, 17% on 4 values (mark 25%); bulk yttria-stabilised zirconia's static permittivity, 21% on 4 values (mark 20%) and 44% on 1 change with doping, which misses; doped tetragonal and cubic films' static permittivity, 41% on 6 values (mark 25%), which misses; yttria-stabilised zirconia's optical permittivity, 9% on 1 value (mark 10%).", "For HfO2 and its alloys alone, the sizes were off by these amounts: static permittivity −31 to +145% (8 values).", "For ZrO2 and its alloys alone, the sizes were off by these amounts: static permittivity −11 to +27% (6 values); optical permittivity +9% (1 value).", "Laboratories differ by up to about half on these permittivities. Stiffnesses, piezoelectric constants, strained films and uncompensated vacancies weren't checked against measurements.", "Against denser k-meshes, in one or two doped cells, the semilocal permittivities, stiffnesses and e33 moved by 0.2% at most, and the shears' e by under 2%, but the one k-point splits tetragonal HfO2's two equal principal values by up to 6%.", "In 16 polar cells VASP, along our DFT code's patterns of shifts, differed on average by 2.9% in the ions' part of ε33, 3.7% in e33 and 0.6% in C33.", "In 3 doped hafnias, the standard deviation between two or three quasi-random arrangements was 0 to 2% in the monoclinic phase's mean static permittivity, 1 to 5% in the polar one's, 18 to 39% in the tetragonal one's and 7 to 43% in e33.", "In 5 doped zirconias, the standard deviation between two or three quasi-random arrangements was 0 to 1% in the monoclinic phase's mean static permittivity, 1 to 10% in the polar one's, 2 to 7% in the tetragonal one's and 3 to 32% in e33."], "doubts": ["Some of these results are doubtful; see the notes after them."], "phases": {"polar orthorhombic (Pca2₁)": {"mean_static_permittivity": {"r²SCAN+rVV10": 20.8, "r²SCAN": 21.3, "PBEsol": 22.2, "LDA": 21.7}, "static_permittivity_normal_to_the_film": {"r²SCAN+rVV10": 23.3, "r²SCAN": 23.9, "PBEsol": 24.6, "LDA": 24.3}, "static_permittivity_11_22_33": {"r²SCAN+rVV10": [18.5, 20.7, 23.3], "r²SCAN": [18.9, 21.2, 23.9], "PBEsol": [19.6, 22.3, 24.6], "LDA": [19.0, 21.8, 24.3]}, "mean_optical_permittivity": {"r²SCAN+rVV10": 4.64, "r²SCAN": 4.61, "PBEsol": 5.03, "LDA": 5.05}, "e33_C_per_m2": {"r²SCAN+rVV10": -0.51, "r²SCAN": -0.3, "PBEsol": -0.43, "LDA": -0.62}, "e31_C_per_m2": {"r²SCAN+rVV10": -0.06, "r²SCAN": -0.03, "PBEsol": 0.0, "LDA": 0.18}, "e32_C_per_m2": {"r²SCAN+rVV10": -1.26, "r²SCAN": -1.16, "PBEsol": -1.19, "LDA": -1.29}, "e15_C_per_m2": {"r²SCAN+rVV10": 0.33, "r²SCAN": 0.35, "PBEsol": 0.33, "LDA": 0.38}, "e24_C_per_m2": {"r²SCAN+rVV10": 0.79, "r²SCAN": 0.78, "PBEsol": 0.84, "LDA": 0.94}, "d33f_pm_per_V": {"r²SCAN+rVV10": -1.18, "r²SCAN": -0.63, "PBEsol": -1.03, "LDA": -1.42}, "C11_C22_C33_GPa": {"r²SCAN+rVV10": [402, 393, 419], "r²SCAN": [386, 393, 416], "PBEsol": [385, 380, 404], "LDA": [412, 401, 427]}, "C23_C13_C12_GPa": {"r²SCAN+rVV10": [153, 143, 192], "r²SCAN": [151, 134, 185], "PBEsol": [149, 140, 185], "LDA": [160, 156, 202]}, "C44_C55_C66_GPa": {"r²SCAN+rVV10": [82, 78, 116], "r²SCAN": [81, 71, 114], "PBEsol": [75, 72, 109], "LDA": [77, 79, 112]}, "gap_eV": {"r²SCAN+rVV10": 4.3, "r²SCAN": 4.37, "PBEsol": 3.87, "LDA": 3.84, "HSE06": 5.46}, "lattice_constants_A": {"r²SCAN+rVV10": [5.151, 4.964, 5.19], "r²SCAN": [5.168, 4.976, 5.202], "PBEsol": [5.145, 4.962, 5.186], "LDA": [5.094, 4.923, 5.146]}, "what_explains_them_in_r²SCAN+rVV10": {"angles_deg": [89.4, 89.8, 90.0], "volume_per_cation_site_A3": 33.17, "density_g_per_cm3": 10.355, "by_element": {"Gd": {"coordination": 6.8, "bond_A": 2.301, "bader_charge_e": 2.2, "mean_born_charge_e": 4.01, "shift_against_O_pm_per_MV_per_cm": 0.95, "shift_against_O_pm_per_percent_of_strain": -1.06}, "Hf": {"coordination": 6.6, "bond_A": 2.111, "bader_charge_e": 2.72, "mean_born_charge_e": 5.15, "shift_against_O_pm_per_MV_per_cm": 0.78, "shift_against_O_pm_per_percent_of_strain": -0.5}, "O": {"coordination": 3.4, "bond_A": 2.124, "bader_charge_e": -1.37, "mean_born_charge_e": -2.58}}, "mean_stress_in_the_plane_GPa": -9.1, "anions'_mean_polar_shift_A": 0.248, "vacancies'_and_guest_anions'_sites": [{"what": "anion vacancy", "bonded_sites": ["Gd", "Hf", "Hf"], "nearest_dopant_A": 2.0, "nearest_vacancy_A": 5.8}, {"what": "anion vacancy", "bonded_sites": ["Hf", "Hf", "Hf"], "nearest_dopant_A": 3.5, "nearest_vacancy_A": 5.8}], "effective_polar_frequency_per_cm": 305, "ions'_part_of_the_permittivity_33": {"linear": 18.6, "between fields of ±1 MV/cm": 18.6}, "with_the_ions_clamped": {"e33_C_per_m2": 0.53, "C33_GPa": 454}, "ions'_part_of_e33_C_per_m2": {"linear": -1.04, "between strains of ±0.5%": -1.04}}}, "tetragonal (P4₂/nmc)": {"orientation": "It has its fourfold axis along the film's normal.", "mean_static_permittivity": {"r²SCAN+rVV10": 28.2, "r²SCAN": 30.0, "PBEsol": 29.8, "LDA": 29.4}, "static_permittivity_normal_to_the_film": {"r²SCAN+rVV10": 27.0, "r²SCAN": 27.9, "PBEsol": 28.5, "LDA": 26.3}, "static_permittivity's_principal_values": {"r²SCAN+rVV10": [26.4, 28.3, 30.0], "r²SCAN": [26.6, 28.0, 35.3], "PBEsol": [28.0, 30.1, 31.2], "LDA": [26.1, 30.7, 31.2]}, "mean_optical_permittivity": {"r²SCAN+rVV10": 4.67, "r²SCAN": 4.64, "PBEsol": 5.06, "LDA": 5.1}, "gap_eV": {"r²SCAN+rVV10": 4.78, "r²SCAN": 4.76, "PBEsol": 4.25, "LDA": 4.22, "HSE06": 5.95}, "lattice_constants_A": {"r²SCAN+rVV10": [5.151, 4.964, 5.179], "r²SCAN": [5.168, 4.976, 5.196], "PBEsol": [5.145, 4.962, 5.172], "LDA": [5.094, 4.923, 5.12]}, "share_of_Hf_and_Zr_with_eight_bonds_of_those_that_vacancies_allow": {"r²SCAN+rVV10": 0.57, "r²SCAN": 0.43, "PBEsol": 0.52, "LDA": 0.71}, "what_explains_them_in_r²SCAN+rVV10": {"angles_deg": [91.1, 89.4, 90.0], "volume_per_cation_site_A3": 33.1, "density_g_per_cm3": 10.378, "by_element": {"Gd": {"coordination": 7.7, "bond_A": 2.35, "bader_charge_e": 2.21, "mean_born_charge_e": 4.03, "shift_against_O_pm_per_MV_per_cm": 0.75}, "Hf": {"coordination": 6.6, "bond_A": 2.122, "bader_charge_e": 2.73, "mean_born_charge_e": 5.2, "shift_against_O_pm_per_MV_per_cm": 0.9}, "O": {"coordination": 3.4, "bond_A": 2.142, "bader_charge_e": -1.37, "mean_born_charge_e": -2.61}}, "mean_stress_in_the_plane_GPa": -6.3, "anions'_mean_tetragonal_shift_along_a_b_c_A": [0.11, 0.07, 0.17], "vacancies'_and_guest_anions'_sites": [{"what": "anion vacancy", "bonded_sites": ["Hf", "Hf", "Hf", "Hf"], "nearest_dopant_A": 4.1, "nearest_vacancy_A": 6.3}, {"what": "anion vacancy", "bonded_sites": ["Hf", "Hf", "Hf", "Hf"], "nearest_dopant_A": 4.2, "nearest_vacancy_A": 6.3}], "effective_polar_frequency_per_cm": 253, "ions'_part_of_the_permittivity_33": {"linear": 22.4, "between fields of ±1 MV/cm": 22.6}}}, "monoclinic (P2₁/c)": {"orientation": "It has its long axis (when stress-free) along the film's normal and its twofold axis in the film's plane.", "mean_static_permittivity": {"r²SCAN+rVV10": 16.6, "r²SCAN": 17.0, "PBEsol": 17.5, "LDA": 16.7}, "static_permittivity_normal_to_the_film": {"r²SCAN+rVV10": 15.0, "r²SCAN": 15.3, "PBEsol": 15.6, "LDA": 14.9}, "static_permittivity's_principal_values": {"r²SCAN+rVV10": [14.6, 17.3, 18.0], "r²SCAN": [14.9, 17.7, 18.5], "PBEsol": [15.3, 18.1, 19.0], "LDA": [14.7, 17.3, 18.2]}, "mean_optical_permittivity": {"r²SCAN+rVV10": 4.52, "r²SCAN": 4.49, "PBEsol": 4.89, "LDA": 4.92}, "gap_eV": {"r²SCAN+rVV10": 4.27, "r²SCAN": 4.32, "PBEsol": 3.77, "LDA": 3.72, "HSE06": 5.38}, "lattice_constants_A": {"r²SCAN+rVV10": [5.151, 4.964, 5.385], "r²SCAN": [5.168, 4.976, 5.408], "PBEsol": [5.145, 4.962, 5.391], "LDA": [5.094, 4.923, 5.345]}, "what_explains_them_in_r²SCAN+rVV10": {"angles_deg": [97.6, 90.3, 90.0], "volume_per_cation_site_A3": 34.12, "density_g_per_cm3": 10.067, "by_element": {"Gd": {"coordination": 6.6, "bond_A": 2.29, "bader_charge_e": 2.19, "mean_born_charge_e": 3.98, "shift_against_O_pm_per_MV_per_cm": 0.5}, "Hf": {"coordination": 6.4, "bond_A": 2.102, "bader_charge_e": 2.7, "mean_born_charge_e": 5.09, "shift_against_O_pm_per_MV_per_cm": 0.42}, "O": {"coordination": 3.3, "bond_A": 2.115, "bader_charge_e": -1.36, "mean_born_charge_e": -2.56}}, "mean_stress_in_the_plane_GPa": -9.3, "vacancies'_and_guest_anions'_sites": [{"what": "anion vacancy", "bonded_sites": ["Gd", "Hf", "Hf"], "nearest_dopant_A": 2.0, "nearest_vacancy_A": 5.4}, {"what": "anion vacancy", "bonded_sites": ["Hf", "Hf", "Hf"], "nearest_dopant_A": 3.5, "nearest_vacancy_A": 5.4}], "effective_polar_frequency_per_cm": 348, "ions'_part_of_the_permittivity_33": {"linear": 10.5, "between fields of ±1 MV/cm": 10.5}}}}, "changes": {"from": "HfO2 with Gd on 12.5% of the cation sites and compensating vacancies on 3.12% of the O sites, as a (001) film at 0% biaxial strain", "the polar phase's static permittivity normal to the film": {"r²SCAN+rVV10": -0.9, "r²SCAN": -0.2, "PBEsol": -1.2, "LDA": -0.1, "methods_agree_on_the_sign": "too close to tell"}, "the polar phase's e33, in C/m²": {"r²SCAN+rVV10": 0.36, "r²SCAN": 0.55, "PBEsol": 0.35, "LDA": 0.32, "methods_agree_on_the_sign": "yes"}, "the polar phase's d33 with its plane clamped, in pm/V": {"r²SCAN+rVV10": 0.9, "r²SCAN": 1.52, "PBEsol": 0.84, "LDA": 0.88, "methods_agree_on_the_sign": "yes"}, "the monoclinic phase's static permittivity normal to the film, with its long axis (when stress-free) along the film's normal and its twofold axis in the film's plane": {"r²SCAN+rVV10": -0.1, "r²SCAN": -0.2, "PBEsol": -0.2, "LDA": -0.1, "methods_agree_on_the_sign": "too close to tell"}}, "r²SCAN+rVV10_structure_of_the_polar_phase": {"cell_A": [[10.301, 0.0, 0.0], [0.0, 9.927, 0.0], [0.039, 0.109, 10.379]], "fractional_positions": {"Gd": "0.9826 0.9978 0.0006; 0.7618 0.4852 0.7309; 0.5031 0.4895 0.4968; 0.5144 0.2523 0.2459", "Hf": "0.9833 0.9889 0.5083; 0.0166 0.7571 0.7550; 0.0184 0.7590 0.2508; 0.9802 0.4926 0.9980; 0.9933 0.4936 0.4933; 0.0188 0.2597 0.7514; 0.0203 0.2615 0.2517; 0.7638 0.9868 0.7504; 0.7618 0.9895 0.2645; 0.7372 0.7712 0.0188; 0.7350 0.7558 0.5013; 0.7688 0.4904 0.2480; 0.7335 0.2627 0.9994; 0.7610 0.2510 0.4850; 0.4783 0.9910 0.9972; 0.4819 0.9817 0.4787; 0.4962 0.7683 0.7438; 0.5106 0.7540 0.2428; 0.4817 0.4931 0.0063; 0.5112 0.2610 0.7687; 0.2606 0.9956 0.7482; 0.2589 0.9890 0.2475; 0.2304 0.7579 0.9990; 0.2297 0.7560 0.5036; 0.2711 0.4915 0.7516; 0.2657 0.4890 0.2518; 0.2303 0.2657 0.0060; 0.2393 0.2620 0.5050", "O": "0.8573 0.8462 0.8766; 0.8775 0.8436 0.6287; 0.8692 0.8549 0.3828; 0.8703 0.8534 0.1420; 0.9241 0.5948 0.8237; 0.8205 0.5796 0.5373; 0.9370 0.5888 0.3090; 0.8120 0.5932 0.0639; 0.8746 0.3422 0.8762; 0.8968 0.3507 0.6152; 0.8808 0.3588 0.3688; 0.8827 0.3592 0.1240; 0.9308 0.0863 0.8044; 0.8174 0.0834 0.5805; 0.9156 0.1047 0.3437; 0.8039 0.1070 0.1049; 0.6147 0.8642 0.8726; 0.6219 0.9078 0.6187; 0.6152 0.8702 0.3729; 0.6264 0.9073 0.1283; 0.6090 0.6454 0.6326; 0.6750 0.6472 0.3314; 0.5698 0.6645 0.0684; 0.6136 0.3994 0.8749; 0.6326 0.3240 0.6171; 0.6444 0.3799 0.3681; 0.6349 0.4019 0.1172; 0.6803 0.1499 0.8249; 0.6509 0.1161 0.3849; 0.5593 0.1656 0.0431; 0.3590 0.8597 0.8725; 0.3761 0.8597 0.6191; 0.3662 0.8426 0.3763; 0.3790 0.8522 0.1217; 0.4401 0.5971 0.8318; 0.3291 0.6043 0.5866; 0.4330 0.5840 0.3042; 0.3146 0.5933 0.0715; 0.3683 0.3579 0.8808; 0.3840 0.3509 0.6376; 0.3652 0.3537 0.3796; 0.3712 0.3592 0.1226; 0.4342 0.0824 0.8145; 0.3460 0.1016 0.5685; 0.4274 0.0651 0.3088; 0.3145 0.0892 0.0681; 0.1193 0.8917 0.8678; 0.1316 0.8957 0.6237; 0.1142 0.8974 0.3762; 0.1342 0.8871 0.1282; 0.1821 0.6562 0.8225; 0.0663 0.6591 0.5769; 0.1807 0.6560 0.3308; 0.0605 0.6643 0.0681; 0.1191 0.3975 0.8763; 0.1392 0.3987 0.6257; 0.1231 0.3925 0.3756; 0.1275 0.4056 0.1273; 0.1830 0.1600 0.8288; 0.0793 0.1530 0.5777; 0.1817 0.1566 0.3264; 0.0729 0.1694 0.0859"}}, "notes_on_the_results": {"doubts": ["The methods disagree widely on the polar phase's e33, in C/m²: from -0.62 to -0.3.", "In every method the tetragonal cell has distorted with the cell's own period, and only 43 to 71% of the Hf and Zr that could have eight bonds keep them. That can halve its permittivity."]}, "run_times": ["one phase's search with PET-MAD, and its r²SCAN+rVV10 relaxations in our DFT code, 3 runs (94 atoms): 1,795 to 2,089 s each on 4 vCPUs (AMD EPYC).", "one phase's search with PET-MAD, and its r²SCAN+rVV10 relaxations in our DFT code, 3 runs (94 atoms): 2,365 to 3,696 s each on 8 vCPUs (AMD EPYC).", "one phase's r²SCAN+rVV10 relaxations in our DFT code as a clamped film, with starts and steps from PET-MAD, 3 runs (94 atoms): 201 to 1,214 s each on 8 vCPUs (Intel Xeon).", "r²SCAN+rVV10 relaxations and responses to fields and strains, for 3 phases, in our DFT code (94 atoms): 3,367 s on 16 vCPUs (AMD EPYC).", "the phases relaxed again in r²SCAN, in our DFT code, with steps from PET-MAD (94 atoms): 385 s on 8 vCPUs (AMD EPYC).", "r²SCAN relaxations and responses to fields and strains, for 3 phases, in our DFT code (94 atoms): 2,569 s on 16 vCPUs (AMD EPYC).", "the phases relaxed again in PBEsol, in our DFT code, with steps from PET-MAD (94 atoms): 130 s on 8 vCPUs (AMD EPYC).", "PBEsol relaxations and responses to fields and strains, for 3 phases, in our DFT code (94 atoms): 4,035 s on 16 vCPUs (Intel Xeon).", "the phases relaxed again in LDA, in our DFT code, with steps from PET-MAD (94 atoms): 232 s on 8 vCPUs (AMD EPYC).", "LDA relaxations and responses to fields and strains, for 3 phases, in our DFT code (94 atoms): 4,725 s on 16 vCPUs (Intel Xeon).", "HSE06 single points in our DFT code, with a search for lower electronic states (94 atoms): 32 s on one H100."]}